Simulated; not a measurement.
{"step": "CH2CH2NCH2* → CH2CHNCH2* + H*", "face": "Ni₂Al₃(10-11)", "about": "Part of a network of reactions for the thermal atomic layer deposition of Ni2Al3 on itself. The slab was cut from the crystal at rev-vdW-DF2's lattice (a = 4.023, c = 4.895 Å), and is 8.5 Å thick, with its lowest 56% of atoms held and Al outermost. In rev-vdW-DF2 it had the lowest surface energy of 27 endings of 9 low-index faces that aren't polar, each in its smallest cell, at chemical potentials midway between those of the film's equilibria with its two neighbouring solids. In rev-vdW-DF2's tests of this slab with Cl, CO and an adatom, a finer k-mesh than the energies' moved an energy of adsorption by up to 0.01 eV (0.9%), a wider cell (where the site was the same) by 0.01 eV (0.9%), and more held layers by 0.04 eV (2.9%), where the percentages are of those energies' mean size.", "method": "Plane-wave PAW DFT in our DFT code. rev-vdW-DF2 made the structures and vibrations, from starts that learned potentials proposed, and r²SCAN+rVV10, optB88-vdW and RPBE are single points on those structures. optB88-vdW is close kin to rev-vdW-DF2, so their agreement shows little, and RPBE has no dispersion, so it binds large fragments too weakly. A star marks what is adsorbed. Each fragment is alone in its cell on a clean face, where a film that grows is crowded and rough. Energies are electronic, with no zero-point energy unless they say so. The slab is Al60Ni30, with its lowest 50 atoms held, in a cell of 1.21 nm² by 25 Å, with a dipole correction. Its k-mesh is 2×2 shifted for structures and 3×3 for energies, which are extrapolated from a Gaussian smearing of 0.2 eV. Each energy had a search for lower electronic states. rev-vdW-DF2's also tested for a magnet, and the other methods have spin only where it found one. Wavenumbers are with the slab held still, so by the reduced mass the stretch of a bond to one of its atoms is too low, by up to about half where that atom is much the lighter. Reactants and products are each at their lowest found, and apart, from runs that aren't among those timed here. Atoms count as bonded within 1.22 times the sum of their covalent radii plus 0.1 Å, and hollows of different stacking aren't told apart.", "search": "The learned potential PET-MAD began 18 scans and 40 guesses with the bonds half made, and refined the lowest, which it also tried at 24 other places. Another learned potential climbed from 32 copies of the lowest tops. DFT tried 3 of the lowest paths, and a lower one may exist. Moves between sites and conformers are taken to be faster than the step. One calculator jumped between all these structures, which is the likely cause of any warning on its trajectory's energy.", "known_errors": ["Against 15 barriers of small molecules on Ru, Rh, Ir and NiAl, derived from measurements (three are those of functionals that match molecular beams, one of them RPBE), the mean absolute error was 0.41 eV (46% of the mean size) in rev-vdW-DF2, 0.50 (55%) in r²SCAN+rVV10, 0.35 (39%) in optB88-vdW and 0.16 (18%) in RPBE. On average rev-vdW-DF2 put the 7 from the gas 0.56 eV (77%) too low, the 5 splittings on the surface 0.29 eV (31%) too low and the 3 recombinations 0.28 eV (22%) too high. In rev-vdW-DF2, 29 differences between them of over 0.2 eV (0.87 on average) were 58% off, and 86% had the right sign. So rev-vdW-DF2 missed our pass mark (0.2 eV and 25%, with differences under 50% off and 85% right in sign). RPBE met it. Trends between faces are barely tested. No measured case had a halogen, a precursor or a large ligand, or was on Mo or a silicide.", "A random 162 steps were searched again on PET-MAD alone, about three times as hard and from another seed. In rev-vdW-DF2 its top was over 0.1 eV lower (about 14% of a typical barrier) in 24, and that much higher in 11. Only 10 of the lower ones were converged saddles that lead to the products, and those were at most 0.5 eV lower.", "As a test of the program alone, VASP made r²SCAN+rVV10 single points on the same structures for 1099 steps of smaller fragments without spin. Its barriers differed from our DFT code's by a mean 0.004 eV (0.6% of their mean size), and by at most 0.03."], "outcome": "The top is a saddle that was converged on DFT's forces, with a negative curvature along its mode. DFT relaxations from its two sides gave the structures before and after it. Those could stop at 0.05 eV/Å, so either may be a shelf and no true minimum.", "top_above_the_reactants_eV": {"rev-vdW-DF2": 0.37, "r²SCAN+rVV10": 0.41, "optB88-vdW": 0.39, "RPBE": 0.38, "range": "0.04 eV, 10% of their mean size (0.04 eV without RPBE)"}, "reaction_energy_eV": {"rev-vdW-DF2": -0.3, "r²SCAN+rVV10": -0.3, "optB88-vdW": -0.34, "RPBE": -0.4, "range": "0.10 eV, 30% of their mean size (0.04 eV without RPBE)", "signs": "agree"}, "rates": {"about": "By transition-state theory, at kT/h over the highest in free energy of the top and the two sides, with no tunnelling, diffusion or count of equivalent paths. Where two fragments meet, a constant is per site, and is to be multiplied by both coverages. The adsorbate's atoms vibrate harmonically on a rigid slab, with imaginary modes and those under 50 cm⁻¹ raised to that, which understates the entropy of what is loosely bound.", "°C": [200, 300, 400], "forward": {"rev-vdW-DF2_zero_point_change_to_the_top_eV": -0.13, "rev-vdW-DF2_prefactor_over_the_top_at_300_°C_per_s": "4.7e+12", "log10_rate_constant_per_s": {"rev-vdW-DF2": [10.1, 10.6, 10.9], "r²SCAN+rVV10": [9.6, 10.2, 10.6], "optB88-vdW": [9.9, 10.4, 10.8], "RPBE": [10.1, 10.6, 10.9], "range": [0.5, 0.4, 0.3], "range_without_RPBE": [0.5, 0.4, 0.3]}}, "backward": {"rev-vdW-DF2_zero_point_change_to_the_top_eV": -0.02, "rev-vdW-DF2_prefactor_over_the_top_at_300_°C_per_s": "3.0e+12", "log10_rate_constant_per_s": {"rev-vdW-DF2": [5.6, 6.8, 7.6], "r²SCAN+rVV10": [5.2, 6.4, 7.3], "optB88-vdW": [5.0, 6.3, 7.2], "RPBE": [4.5, 5.9, 6.9], "range": [1.1, 0.9, 0.7], "range_without_RPBE": [0.6, 0.5, 0.4]}}}, "in_rev-vdW-DF2": {"apart": {"CH2CH2NCH2*": "C to 1 Al (×2); N to 2 Al", "CH2CHNCH2*": "C to 1 Al (×2); N to 1 Al", "H*": "H to 1 Al"}, "along_the_path": {"before": {"eV_against_the_top_on_the_structures_mesh": -0.23, "parting_C4–H5_Å": 1.14, "bonded": "C to 1 Al (×2); N to 1 Al"}, "top": {"eV_against_the_top_on_the_structures_mesh": 0.0, "parting_C4–H5_Å": 1.55, "bonded": "C to 1 Al (×2); H to 1 Al; N to 1 Al"}, "after": {"eV_against_the_top_on_the_structures_mesh": -0.34, "parting_C4–H5_Å": 2.59, "bonded": "C to 1 Al (×2); H to 1 Al; N to 1 Al"}}, "at_the_top": {"bonds_to_the_slab_Å": {"C1–Al(s)": [2.03], "H5–Al(s)": [1.78], "N7–Al(s)": [1.96], "C8–Al(s)": [2.06]}, "own_bonds_Å": {"C1–C4": 1.49, "C4–N7": 1.35, "N7–C8": 1.46}, "bader_charge_e": -2.18, "bader_charges_e": {"C1": -0.59, "C4": 0.48, "N7": -1.35, "C8": -0.27}, "work_function_eV": {"clean": 3.87, "with_it": 3.87}, "largest_move_of_a_slab_atom_Å": 0.46, "wavenumbers_cm-1": "753i 151 157 205 331 374 435 485 534 549 626 642 833 903 926 998 1023 1084 1114 1148 1283 1337 1381 1404 1437 2916 2924 2955 2978 3004", "structure_Å": "C1 0.00 0.00 2.15; H2 -0.18 -1.05 2.42; H3 0.88 0.36 2.70; C4 -1.19 0.83 2.45; H5 -0.83 2.13 1.70; H6 -1.23 1.41 3.39; N7 -2.39 0.46 1.95; C8 -3.41 1.50 2.08; H9 -3.17 2.21 2.89; H10 -4.41 1.07 2.27; Al(s) 0.25 0.13 0.14; Al(s) -0.61 2.81 0.06; Al(s) -2.57 -0.51 0.26; Al(s) -3.32 2.27 0.17"}}, "run_times": ["a search for a fragment's poses with the learned potential PET-MAD (100 atoms): 740 s on 16 vCPUs (Intel Xeon).", "a search for a step's saddles with the learned potential PET-MAD (100 atoms): 969 s on 16 vCPUs (AMD EPYC).", "rev-vdW-DF2 search for a saddle and its ends in our DFT code, with the learned potential PET-MAD choosing the steps, 2 runs (100 atoms): 394 to 566 s each on 16 vCPUs (AMD EPYC, Intel Xeon).", "rev-vdW-DF2 relaxation of a slab in our DFT code (90 atoms): 31 s on 16 vCPUs (AMD EPYC).", "rev-vdW-DF2 single point on a slab in our DFT code, with a search for lower electronic states, 3 runs (90 to 100 atoms): 43 to 650 s each on 16 vCPUs (AMD EPYC, Intel Xeon).", "r²SCAN+rVV10 single point on a slab in our DFT code, with a search for lower electronic states, 2 runs (90 to 100 atoms): 135 to 227 s each on 16 vCPUs (AMD EPYC, Intel Xeon).", "optB88-vdW single point on a slab in our DFT code, with a search for lower electronic states, 2 runs (90 to 100 atoms): 32 to 48 s each on 16 vCPUs (AMD EPYC).", "RPBE single point on a slab in our DFT code, with a search for lower electronic states, 2 runs (90 to 100 atoms): 42 to 54 s each on 16 vCPUs (AMD EPYC).", "searches for saddles and their ends with a learned potential, and not DFT (100 atoms): 5 s on one shared H100.", "rev-vdW-DF2 force constants of an adsorbate by finite differences in our DFT code, 2 runs (100 atoms): 436 to 505 s each on 16 vCPUs (AMD EPYC)."]}